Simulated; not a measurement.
{"formula": "GaMo4S8", "space_group": "F-43m", "property": "relaxed structure and ground state", "method": {"name": "r²SCAN+D3", "program": "dft", "in_general": "The crystal is relaxed with density functional theory in a plane-wave PAW code, using r²SCAN+D3, with spin. That is r²SCAN, a meta-GGA functional, with the D3(BJ) correction for dispersion forces. DFT starts from a learned potential's guess (PET-MAD or PET-OMat) where that lies near the starting structure, and from the starting structure too where the guess goes far. A few collinear magnetic orders are tried wherever a moment survives, and the relaxation keeps the starting symmetry unless such an order lowers it. All this is at 0 K, for perfectly ordered crystals, without zero-point energy, spin–orbit coupling or a Hubbard U. D3 adds an attraction between pairs of atoms, whose strength goes by their elements and their numbers of neighbours. It is used with Becke–Johnson damping and without its three-body term. D4 has one, but its pair terms differ too, since they depend on charges and have other fitted numbers. In the binding between layers, chains or molecules, that difference outweighed the triples in about half of 38 crystals that we compared. For some elements the pairs' strength can change abruptly with the number of neighbours, which put steps of up to 75 meV per atom in the energies of their measured crystals as we scaled the cells. Such steps turned up with Cr, Mn, Fe, Co, Ni, Ge, Mo, Tc, Ru, Pd, In, Sn, W, Re, Tl and Pb, though seldom with some of them."}, "notes": ["The dispersion term of r²SCAN+D3 can change abruptly with an atom's number of neighbours. As we scaled measured crystals' cells, this put steps of up to 13 meV per atom in the energies of some with Mo. We didn't check this crystal or its elements' references for such a step. One could make its cell and energy wrong."], "caution": "Some of these results are doubtful; see the notes after them.", "values": {"volume_Å3_per_atom": 17.72, "density_g_per_cm3": 5.12, "formation_energy_eV_per_atom": -0.944, "band_gap_eV": 0.29, "least_direct_gap_eV": 0.41, "magnetic_order": "ferromagnetic", "net_spin_moment_μB_per_formula_unit": 1.0, "largest_atomic_spin_moment_μB": 0.18}, "structure": {"cell": {"a": 9.731}, "sites": [["Ga", "4a", 0, 0, 0], ["Mo", "16e", 0.3982, 0.3982, 0.3982], ["S", "16e", 0.135, 0.135, 0.135], ["S", "16e", 0.634, 0.634, 0.634]], "relaxed_in": "r²SCAN+D3", "starting_structure": "a measured one from the Crystallography Open Database", "before_relaxation": {"space_group": "F-43m", "cell": {"a": 9.74}, "sites": [["Ga", "4a", 0, 0, 0], ["Mo", "16e", 0.3974, 0.3974, 0.3974], ["S", "16e", 0.135, 0.135, 0.135], ["S", "16e", 0.6343, 0.6343, 0.6343]]}}, "measured": ["Measured at an unlisted temperature: a = 9.740 Å (Journal of Solid State Chemistry, 1984; COD 1008242). The relaxed volume is 0.3% smaller. In the measured cell, the relaxed fractional coordinates put every atom within 0.02 Å of its measured place."], "notes_on_the_results": {"notes": ["Relaxed GaMo₄S₈: space group F-43m, 13 atoms in the primitive cell, 17.72 Å³ per atom, 5.12 g/cm³", "Neighbours: Ga has 4 S at 2.28 Å [GaS₄ tetrahedron]. Mo has 6 S (3 at 2.34 and 3 at 2.60 Å) and 3 Mo at 2.80 Å [MoS₆ octahedron, uneven bonds, angles 75 to 104°]. S1 has 1 Ga at 2.28 Å and 3 Mo at 2.60 Å. S2 has 3 Mo at 2.34 Å.", "Formation energy: −0.944 eV per atom, from α-Ga (space group Cmce), bcc Mo (space group Im-3m) and orthorhombic S₈ (space group Fddd).", "Magnetism: undecided, since the lowest states are too close to rank with confidence. One has opposed spins and no net moment, and the results here are for another, which is ferromagnetic, with a net moment of 1.00 μB per formula unit (μ₀M = 0.051 T). The moments within atomic spheres, whose radii are about 0.4 of each atom's shortest bond and so grow with it, are Mo 0.17 μB.", "This is the lowest state found from 20 collinear starts. On one structure close to the final one, rougher runs with fewer k-points give the states these energies in meV per Mo, by the share of Mo–Mo pairs that are opposed: parallel, 0; none at 4.06 Å and all at 4.09 Å, +0.9; 2/3 at 4.06 Å and 1/3 at 4.09 Å, +0.9. With each relaxed and with the full k-points, the best other state lies 0.9 meV per Mo higher. The gap depends on the order: in r²SCAN+D3 and on the same k-points, the other state, with opposed spins and no net moment, has a gap that is 0.12 eV wider.", "The starting symmetry leaves electrons in a partly filled degenerate level, so strains that split it were tried too, and led to this state.", "Parallel spins gain 22 meV per Mo on leaving the crystal's symmetry, under which the electrons share a degenerate level's orbitals equally. That comes from filling some of those orbitals rather than others, together with the distortion, and mostly from the filling if the atoms hardly move.", "That distortion strains the crystal by up to 1.2% and shifts atoms by up to 0.05 Å, which is averaged out in the structure above. Before that averaging, 3/4 of Mo has 6 S at 2.33 to 2.60 Å and 1/4 has 6 S (3 at 2.35 and 3 at 2.62 Å).", "Band gap (r²SCAN+D3): 0.29 eV, indirect, from X to Γ. Both edges belong to the minority spin. The least direct gap within one spin is 0.41 eV, at a point near k = (0.8, 0.5, 0.2). Here k is in the reciprocal axes of the conventional cell."]}, "run_times": {"this_calculation": ["r²SCAN+D3 single point, 20 runs (13 atoms): from 4 s (5×5×5 k-mesh, light settings) to 18 s (5×5×5 k-mesh, spin-polarised, light settings) on 4 vCPUs (AMD EPYC), summing to 3.6 min.", "r²SCAN+D3 single point, 8 runs (spin-polarised): from 7 s (13 atoms, 5×5×5 k-mesh, light settings) to 19 s (26 atoms, 108 k-points, light settings) on 16 vCPUs, summing to 1.8 min.", "r²SCAN+D3 relaxation, 3 runs (13 atoms, 6×6×6 k-mesh, spin-polarised): from 9 s (5 steps) to 31 s (9 steps) on 16 vCPUs (AMD EPYC), summing to 50 s.", "r²SCAN+D3 single point with band energies, 2 runs (13 atoms, 6×6×6 k-mesh, spin-polarised): 19 s (bands at 65 k-points) and 33 s (bands at 16 k-points) on 16 vCPUs.", "s-dftd3, D3 dispersion energies at several volumes (13 atoms): 1 s on 4 vCPUs (AMD EPYC).", "Together these used 70 vCPU-minutes."]}}